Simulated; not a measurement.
{"formula": "Li3Ca2MoO6", "space_group": "C2/m", "property": "band gap", "method": {"name": "HSE06, without phonons or spin–orbit coupling", "program": "dft", "known_error": "In our one test on a magnet of a 4d or 5d metal HSE06's gap was about 2 eV wider than the measured one, and in 44 magnetic insulators of 3d metals it missed by 0.7 eV on average."}, "notes": ["Whether the gap is direct is judged in the zone of the magnetic cell, which is twice as large as the crystal's primitive cell and folds its bands.", "An atomic sphere holds only a third to three quarters of a 4d or 5d ion's spin.", "The remaining notes are on the crystal's structure and ground state.", "The gap in r²SCAN+U may be too narrow, but a U on Mo or W can also open a gap in a crystal that is really a metal.", "r²SCAN+U can choose the wrong magnetic order, or give one to a crystal that really has none.", "A U can give moments to a compound with one d electron that really has none, as it does the metal SrVO₃, and VO₂, whose ions really pair."], "caution": "Some of these results are doubtful; see the notes after them.", "values": {"band_gap_eV": 1.84, "gap_type": "indirect, but nearly direct", "least_direct_gap_eV": 1.85, "sizes_of_the_largest_moments_within_atomic_spheres_μB": {"Mo": 0.53}}, "structure": {"cell": {"a": 5.528, "b": 9.924, "c": 5.211, "beta": 108.72}, "sites": [["Li", "2a", 0, 0, 0], ["Li", "4g", 0, 0.3738, 0], ["Ca", "4h", 0, 0.1692, 0.5], ["Mo", "2d", 0, 0.5, 0.5], ["O", "4i", 0.2689, 0, 0.7342], ["O", "8j", 0.2134, 0.36, 0.7358]], "relaxed_in": "r²SCAN+U (U = 2.7 eV on Mo)", "starting_structure": "a calculated one from the Alexandria database"}, "ground_state": {"method": "r²SCAN+U", "program": "dft", "energy_above_hull_meV_per_atom": 61, "band_gap_eV": 1.44, "magnetic_order": "antiferromagnetic"}, "notes_on_the_results": {"notes": ["HSE06 can hold up moments and open a false gap in a compound of a 4d or 5d metal that is really a metal, as many ruthenates and molybdates are."]}, "run_times": {"this_property": ["HSE06 single point with band energies, 2 runs (24 atoms, 32 k-points, bands at 5 k-points, spin-polarised): 81 s to 1.9 min each on 16 vCPUs (Intel Xeon).", "PBEsol+U single point, 2 runs (24 atoms, 12 k-points, spin-polarised): 6 to 9 s each on 4 vCPUs (Intel Xeon).", "PBEsol+U search for the lowest filling of the orbitals (24 atoms, 12 k-points, spin-polarised, light settings): 52 s on 4 vCPUs (Intel Xeon).", "Together these used 56 vCPU-minutes."]}}